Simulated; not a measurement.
{"formula": "TiBr2Cl", "space_group": "Amm2", "property": "Bader charges", "method": {"name": "r²SCAN+U+rVV10 (U = 1.4 eV on Ti), with Bader's analysis of the density", "program": "our DFT code", "known_error": "In our tests on over 100 crystals, our DFT code's and VASP's mean charges of an element differed by 0.01 e in the median, and by about 0.3 e at most, in perchlorates, where our DFT code's match a calculation with all the electrons."}, "notes": ["A Bader charge is not an oxidation state: in a salt it's usually smaller, and in an alloy it also counts how the atoms share the space.", "Our own script averages the atoms' charges, and gives any maximum of the density on a bond between two like atoms of a non-metal or metalloid to those atoms.", "The remaining notes are on the crystal's structure and ground state.", "In our tests on five chlorides and bromides, the gap in r²SCAN with a U was up to 1.5 eV too narrow.", "r²SCAN+U+rVV10 can choose the wrong magnetic order, or give one to a crystal that really has none.", "A U can give moments to a compound with one d electron that really has none, as it does the metal SrVO₃, and VO₂, whose ions really pair."], "structure": {"cell": {"a": 6.075, "b": 11.164, "c": 6.537}, "sites": [["Ti", "4c", 0.2534, 0, 0], ["Br", "2a", 0, 0, 0.3179], ["Br", "2b", 0.5, 0, 0.6785], ["Br", "4d", 0, 0.1615, 0.8455], ["Cl", "4e", 0.5, 0.1494, 0.1456]], "relaxed_in": "r²SCAN+U+rVV10 (U = 1.4 eV on Ti)", "starting_structure": "a calculated one from the Open Quantum Materials Database"}, "values": {"mean_charges_e": {"Ti": 1.81, "Br": -0.58, "Cl": -0.65}, "mean_basin_volumes_Å3": {"Ti": 9.7, "Br": 35.0, "Cl": 30.7}}, "ground_state": {"method": "r²SCAN+U+rVV10", "program": "our DFT code", "energy_above_hull_meV_per_atom": 27, "magnetic_order": "antiferromagnetic"}, "run_times": {"this_property": ["Our DFT code, r²SCAN+U+rVV10 single point with Bader charges (16 atoms, 90 k-points, spin-polarised): 57 s on 16 vCPUs (Intel Xeon)."]}}